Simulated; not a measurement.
{"material": "amorphous SiO₂/largely crystalline HfO₂ with an oxide layer of 75% Ga and 25% Mo", "family": "dipole layers between amorphous silica and largely crystalline hafnia", "design": {"dopant": "Mo", "codopant": "Ga", "share": 75}, "added_cations_1e14_per_cm2": {"Ga": 5.44, "Mo": 1.81}, "method": "Learned potentials made this structure. NEP89 quenched the two films, and PET-MAD relaxed them, and then, with every mass set to 25 u, melted the middle of the stack at 5000 K, held it at 3200 K for 4.5 ps, cooled it to 1400 K in 9 ps and then to 100 K, and relaxed it. r²SCAN at 500 eV (PAW, Γ point, dipole correction) then relaxed it for up to 12 steps, towards 0.12 eV/Å. Atoms tagged 0 stayed where the potentials put them, and those tagged 2 moved as one body. The undoped stacks' and crystalline oxides' values were calculated beforehand in the DFT code, with the same PAW files. A threshold shift is the vacuum step of a blank, which is the same stack with a layer of HfO₂, less this stack's.", "check_against_measurements": "This method missed its check: for six elements, differences between mean shifts were 0.32 V off, where 0.25 was allowed and predicting no change gives 0.44. That supports a large change's direction, and not its size. The other quantities are unchecked. No measured shift was compared for Ga. No measured shift was compared for Mo.", "limits": "There is no silicon channel, gate metal or fixed charge, and the layer was put at the interface by hand. The potentials have no explicit long-range electrostatics. PET-MAD's energies favour large dipoles more than r²SCAN's do, so it probably exaggerates differences between layers. The slab's free faces can set its gap. The melt's height is fixed by an assumed volume for each oxide, which the added thickness mostly repeats.", "note": "This is one small glass. Its step scatters from glass to glass by 0.6 to 1.2 V, depending on the layer, so only the mean of many is a prediction. A state's shares are as the DFT code divides it among the atoms, and another division would give other shares.", "zero_of_the_shifts": "The blank only adds HfO₂ to HfO₂, which should shift nothing, yet its vacuum step lies 0.26 ± 0.05 V from that of the stack with no layer, for an unknown cause. So the zero of these shifts is unsure by about that much, and those from the blank were mostly more negative than the measured ones.", "threshold_shift_of_all_cells_V": {"mean": 0.204, "standard_error": 0.068, "cells": 126, "mean_from_the_stack_with_no_layer": 0.467}, "r2SCAN": {"vacuum_step_hafnia_less_silica_eV": -3.049, "slab_gap_eV": 0.665, "highest_filled_state_shares": {"Si": 0.02, "O": 0.96, "Hf": 0.0, "Ga": 0.02, "Mo": 0.0}, "lowest_empty_state_shares": {"Si": 0.0, "O": 0.37, "Hf": 0.04, "Ga": 0.0, "Mo": 0.58}, "threshold_shift_V": 1.889, "largest_force_left_eV_per_angstrom": 0.058, "dopants": {"Ga": {"effective_coordination_number": 3.89, "oxygen_bond_angstrom": 1.866, "share_of_its_oxygens_on_Si": 0.58, "share_of_its_oxygens_on_Hf": 0.42}, "Mo": {"effective_coordination_number": 4.53, "oxygen_bond_angstrom": 1.843, "share_of_its_oxygens_on_Si": 0.09, "share_of_its_oxygens_on_Hf": 0.82}}, "Si_O_Si_bridges": 36, "oxygens_on_one_Si": 24, "O_O_bonds": 0}, "structure_from_the_learned_potentials": {"cell_angstrom": [10.5, 10.5, 29.0], "elements": "Si Si O O Si O Si O Si Si O O O O O O Si O O Si O O Si O O O O O Si O O O O Si O O Si Si O O Si O Si Si O O Si Si O O O O O O Si O O O O O O O Si O O Si O Si Si O O Si O O O O O O Hf O Hf O O O Hf O O O O O O O Hf O O Hf O O O Hf O Hf Hf Hf Hf O Hf O Hf Hf O Hf O O O O O Hf O O Hf Hf O O Hf Hf O O O O O O O O O Hf Hf O O O Hf O Hf Hf Ga O O O Ga O O O O O Ga O Mo O Ga O O Ga O O O Mo Ga", "tags": "01010000111000011101111001001111111001100001110001010110001110011110111022211112211121111122122211112122122121122121211221212111121112221121111211111111111111111111111", "positions_angstrom": [[4.026, 0.804, 5.984], [7.572, 1.715, 14.416], [7.85, 9.579, 5.138], [8.243, 6.551, 9.58], [6.425, 9.243, 5.896], [7.815, 1.216, 8.352], [9.622, 6.257, 5.813], [5.628, 2.714, 8.631], [5.613, 7.967, 11.898], [4.747, 2.418, 10.086], [4.822, 8.748, 10.791], [0.784, 2.546, 5.293], [5.471, 4.987, 5.344], [0.204, 5.222, 5.113], [9.85, 6.064, 7.432], [7.157, 7.732, 11.523], [7.293, 2.644, 8.892], [4.322, 0.934, 10.31], [6.724, 6.075, 7.405], [7.282, 5.506, 8.775], [0.275, 4.251, 9.605], [3.682, 3.698, 9.936], [1.518, 5.628, 13.191], [9.876, 7.841, 5.466], [8.093, 5.905, 5.304], [7.828, 2.731, 10.436], [2.8, 4.302, 5.232], [1.184, 4.244, 7.306], [7.364, 4.547, 14.308], [8.232, 1.514, 17.839], [1.146, 6.55, 9.076], [2.013, 1.972, 9.06], [1.836, 5.45, 11.566], [4.349, 4.931, 9.031], [5.875, 5.216, 9.566], [3.598, 0.368, 7.517], [8.024, 10.09, 8.261], [2.142, 6.574, 10.354], [5.803, 4.659, 14.666], [4.524, 2.376, 5.828], [1.084, 0.961, 5.596], [5.212, 10.276, 5.512], [9.383, 9.387, 5.708], [8.38, 7.935, 10.495], [7.908, 4.042, 8.326], [5.535, 2.926, 11.462], [1.238, 4.073, 5.694], [2.177, 0.593, 8.306], [4.113, 4.438, 7.485], [5.788, 8.888, 13.322], [6.049, 7.687, 5.497], [3.539, 6.208, 9.591], [2.629, 0.649, 5.116], [8.166, 9.321, 9.661], [7.778, 2.921, 18.545], [6.734, 9.429, 7.498], [9.28, 9.691, 7.313], [1.032, 0.646, 7.184], [7.59, 1.74, 12.799], [0.377, 4.623, 13.794], [2.106, 9.817, 9.268], [10.432, 10.447, 5.015], [4.257, 4.004, 5.927], [6.053, 1.816, 14.883], [8.208, 3.206, 14.885], [2.088, 1.182, 12.794], [2.058, 2.514, 11.904], [0.467, 5.274, 8.326], [7.104, 2.96, 11.842], [8.279, 5.545, 15.257], [3.16, 1.204, 14.017], [6.55, 6.152, 5.811], [5.331, 9.689, 23.173], [7.796, 8.269, 21.831], [2.781, 9.812, 23.287], [3.043, 7.751, 17.641], [3.548, 9.718, 19.066], [10.438, 0.96, 21.233], [10.088, 4.288, 15.544], [10.304, 9.84, 23.33], [9.632, 1.266, 22.977], [6.237, 7.142, 15.452], [0.043, 8.13, 21.282], [8.472, 8.271, 13.964], [9.4, 4.603, 22.844], [0.407, 6.36, 15.916], [5.388, 0.799, 17.581], [8.588, 6.484, 20.279], [3.704, 2.688, 19.248], [0.087, 4.664, 21.208], [2.892, 6.47, 23.214], [7.821, 4.418, 21.66], [4.386, 1.058, 15.613], [0.396, 2.929, 23.123], [8.265, 6.295, 23.304], [6.552, 9.874, 21.604], [6.236, 9.897, 15.808], [8.526, 0.568, 14.992], [5.308, 4.818, 21.176], [1.578, 6.277, 17.564], [5.36, 1.213, 21.368], [4.666, 7.839, 19.001], [4.036, 8.152, 22.725], [1.726, 2.925, 21.598], [7.129, 10.137, 17.712], [2.548, 8.179, 21.311], [1.437, 9.875, 21.68], [6.284, 2.997, 19.158], [4.088, 0.966, 22.978], [10.168, 1.08, 19.175], [9.236, 6.613, 17.978], [9.458, 7.944, 22.882], [0.205, 6.355, 23.186], [5.325, 8.135, 20.984], [2.626, 4.717, 21.37], [0.525, 0.77, 13.165], [5.613, 1.656, 23.985], [4.552, 4.615, 19.234], [1.055, 7.172, 13.429], [8.483, 2.875, 23.686], [6.762, 6.244, 21.787], [9.612, 4.979, 19.351], [7.871, 0.785, 22.256], [0.443, 4.376, 17.563], [4.155, 4.853, 22.879], [7.383, 6.505, 17.132], [1.168, 0.83, 17.76], [6.412, 10.393, 19.639], [0.82, 6.401, 19.463], [3.312, 2.93, 23.048], [0.956, 9.765, 19.626], [3.732, 6.345, 19.795], [3.388, 2.443, 16.469], [5.384, 6.682, 23.161], [2.566, 1.061, 21.456], [1.519, 6.379, 21.616], [2.083, 2.919, 17.812], [0.638, 8.391, 17.561], [5.844, 4.208, 23.665], [0.233, 2.391, 15.742], [0.773, 8.83, 12.436], [8.347, 8.415, 16.444], [9.85, 8.095, 19.294], [6.673, 2.722, 22.746], [4.546, 5.48, 13.705], [9.015, 2.92, 19.648], [2.368, 10.222, 12.053], [2.094, 7.973, 11.13], [10.39, 0.752, 14.884], [5.761, 5.854, 18.221], [8.106, 4.368, 17.835], [4.926, 6.604, 12.41], [8.939, 9.831, 18.955], [7.471, 4.347, 12.684], [3.4, 9.817, 10.528], [2.846, 5.281, 14.088], [2.174, 9.606, 17.902], [2.99, 10.107, 16.443], [5.152, 1.421, 19.342], [9.754, 8.208, 11.323], [1.081, 2.613, 19.618], [10.085, 8.063, 15.732], [2.958, 4.804, 17.833], [6.485, 8.197, 18.12], [0.378, 9.415, 14.834], [6.944, 8.6, 14.708], [1.612, 3.201, 10.276]]}, "structure_after_r2SCAN": {"cell_angstrom": [10.5, 10.5, 29.0], "elements": "Si Si O O Si O Si O Si Si O O O O O O Si O O Si O O Si O O O O O Si O O O O Si O O Si Si O O Si O Si Si O O Si Si O O O O O O Si O O O O O O O Si O O Si O Si Si O O Si O O O O O O Hf O Hf O O O Hf O O O O O O O Hf O O Hf O O O Hf O Hf Hf Hf Hf O Hf O Hf Hf O Hf O O O O O Hf O O Hf Hf O O Hf Hf O O O O O O O O O Hf Hf O O O Hf O Hf Hf Ga O O O Ga O O O O O Ga O Mo O Ga O O Ga O O O Mo Ga", "tags": "01010000111000011101111001001111111001100001110001010110001110011110111022211112211121111122122211112122122121122121211221212111121112221121111211111111111111111111111", "positions_angstrom": [[4.026, 0.804, 5.984], [7.353, 1.547, 14.432], [7.85, 9.579, 5.138], [8.246, 6.533, 9.555], [6.425, 9.243, 5.896], [7.815, 1.216, 8.352], [9.622, 6.257, 5.813], [5.628, 2.714, 8.631], [5.527, 7.87, 11.757], [4.688, 2.375, 10.026], [4.726, 8.651, 10.67], [0.784, 2.546, 5.293], [5.471, 4.987, 5.344], [0.204, 5.222, 5.113], [9.85, 6.064, 7.432], [7.08, 7.678, 11.442], [7.282, 2.625, 8.903], [4.278, 0.888, 10.266], [6.724, 6.075, 7.405], [7.265, 5.49, 8.77], [0.223, 4.252, 9.592], [3.642, 3.673, 9.905], [1.415, 5.568, 13.14], [9.876, 7.841, 5.466], [8.093, 5.905, 5.304], [7.767, 2.635, 10.468], [2.8, 4.302, 5.232], [1.184, 4.244, 7.306], [7.119, 4.354, 14.262], [7.68, 1.209, 17.675], [1.143, 6.54, 9.078], [1.998, 1.943, 9.1], [1.802, 5.392, 11.538], [4.338, 4.912, 9.027], [5.861, 5.207, 9.573], [3.598, 0.368, 7.517], [8.024, 10.09, 8.261], [2.132, 6.536, 10.351], [5.565, 4.433, 14.639], [4.524, 2.376, 5.828], [1.084, 0.961, 5.596], [5.212, 10.276, 5.512], [9.383, 9.387, 5.708], [8.336, 7.912, 10.452], [7.91, 4.028, 8.378], [5.418, 2.86, 11.434], [1.238, 4.073, 5.694], [2.177, 0.593, 8.306], [4.113, 4.438, 7.485], [5.67, 8.834, 13.169], [6.049, 7.687, 5.497], [3.53, 6.184, 9.604], [2.629, 0.649, 5.116], [8.144, 9.324, 9.669], [7.186, 2.616, 18.366], [6.734, 9.429, 7.498], [9.28, 9.691, 7.313], [1.032, 0.646, 7.184], [7.342, 1.597, 12.817], [0.256, 4.536, 13.686], [2.058, 9.781, 9.221], [10.432, 10.447, 5.015], [4.257, 4.004, 5.927], [5.865, 1.642, 14.996], [8.005, 3.048, 14.857], [1.909, 1.12, 12.716], [1.822, 2.483, 11.898], [0.467, 5.274, 8.326], [6.966, 2.831, 11.828], [7.985, 5.395, 15.186], [2.98, 1.123, 13.931], [6.55, 6.152, 5.811], [4.684, 9.337, 22.969], [7.15, 7.918, 21.626], [2.134, 9.461, 23.082], [2.583, 7.513, 17.29], [2.965, 9.372, 18.891], [9.818, 0.687, 21.043], [9.83, 4.226, 15.363], [9.657, 9.489, 23.125], [8.986, 0.914, 22.772], [5.81, 6.937, 15.191], [-0.588, 7.824, 21.092], [8.282, 7.912, 13.996], [8.753, 4.252, 22.639], [0.033, 6.164, 15.849], [4.88, 0.413, 17.463], [8.028, 6.136, 20.143], [3.118, 2.338, 19.157], [-0.533, 4.287, 21.011], [2.246, 6.118, 23.01], [7.174, 4.066, 21.455], [4.109, 0.855, 15.531], [-0.25, 2.577, 22.919], [7.619, 5.944, 23.1], [5.906, 9.522, 21.399], [5.905, 9.672, 15.64], [8.36, 0.424, 14.962], [4.61, 4.554, 20.935], [1.216, 5.994, 17.536], [4.714, 0.862, 21.163], [4.074, 7.462, 18.75], [3.389, 7.8, 22.52], [1.079, 2.573, 21.393], [6.636, 9.797, 17.6], [1.902, 7.828, 21.106], [0.79, 9.524, 21.476], [5.68, 2.656, 18.954], [3.441, 0.614, 22.773], [9.581, 0.77, 18.979], [8.609, 6.333, 17.824], [8.811, 7.593, 22.677], [-0.441, 6.004, 22.981], [4.657, 7.732, 20.761], [1.979, 4.366, 21.166], [0.39, 0.607, 13.16], [4.967, 1.304, 23.781], [3.911, 4.221, 18.981], [0.896, 7.084, 13.4], [7.836, 2.524, 23.481], [6.115, 5.892, 21.583], [9.032, 4.659, 19.135], [7.225, 0.434, 22.051], [-0.128, 4.188, 17.443], [3.508, 4.501, 22.674], [6.81, 6.193, 16.967], [0.495, 0.429, 17.446], [5.833, 10.027, 19.484], [0.216, 6.1, 19.317], [2.665, 2.578, 22.844], [0.397, 9.528, 19.443], [2.918, 5.983, 19.352], [3.031, 2.114, 16.463], [4.738, 6.33, 22.957], [1.919, 0.71, 21.252], [0.872, 6.028, 21.412], [1.412, 2.553, 17.437], [0.156, 8.092, 17.46], [5.197, 3.857, 23.461], [0.137, 2.304, 15.689], [0.704, 8.768, 12.405], [7.896, 8.237, 16.362], [9.292, 7.779, 19.096], [6.026, 2.371, 22.541], [4.437, 5.517, 13.731], [8.41, 2.621, 19.478], [2.254, 10.198, 11.962], [2.054, 7.918, 11.155], [10.219, 0.566, 14.873], [5.154, 5.552, 18.065], [7.472, 4.085, 17.694], [4.882, 6.514, 12.351], [8.362, 9.517, 18.856], [7.326, 4.218, 12.667], [3.344, 9.787, 10.472], [2.728, 5.283, 14.076], [1.65, 9.34, 17.664], [2.554, 9.913, 16.295], [4.535, 1.083, 19.173], [9.676, 8.17, 11.336], [0.498, 2.257, 19.314], [9.659, 7.84, 15.506], [2.405, 4.376, 17.51], [5.902, 7.864, 17.9], [0.121, 9.23, 14.833], [6.689, 8.391, 14.593], [1.552, 3.208, 10.25]]}, "run_times": ["melt and quench of 2 cells with the learned potential PET-MAD, 64 runs (167 atoms): 2,276 to 6,122 s each on 4 vCPUs (AMD EPYC, Intel Xeon).", "r²SCAN relaxation, 128 runs (167 atoms): 87 to 890 s each on 16 vCPUs (AMD EPYC, Intel Xeon).", "HSE06 single point, 4 runs (167 atoms): 673 to 1,024 s each on 16 vCPUs (AMD EPYC, Intel Xeon)."]}